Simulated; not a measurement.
{"formula": "ScZr3In4", "space_group": "P4/mmm", "property": "magnetic moments under pressure", "method": {"name": "r²SCAN, from cells of slightly less and more volume with the shape and atoms relaxed, at 0 K", "program": "dft", "known_error": "In our tests of r²SCAN on three strongly magnetic metals, the net moment's fall with pressure was within 12% of the measured one in two of them, but three times too small in YFe₂, and in 29 crystals whose d ln m/d ln V was 1 or more, another meta-GGA found no magnetic order in half, and typically differed by a factor of two in the rest."}, "notes": ["The remaining notes are on the crystal's structure and ground state.", "r²SCAN can give a metal moments that are too large, or that the real one lacks, and can choose the wrong order."], "caution": "The crystal's structure or ground state is in some doubt; see the notes after the results.", "structure": {"cell": {"a": 3.156, "c": 17.673}, "sites": [["Sc", "1a", 0, 0, 0], ["Zr", "1b", 0, 0, 0.5], ["Zr", "2g", 0, 0, 0.2508], ["In", "2h", 0.5, 0.5, 0.1252], ["In", "2h", 0.5, 0.5, 0.3753]], "relaxed_in": "r²SCAN", "starting_structure": "a calculated one from the Alexandria database"}, "values": {"log_moment_slope_with_log_volume": 1.04, "hydrostatic_bulk_modulus_GPa": 92.7}, "ground_state": {"method": "r²SCAN", "program": "dft", "energy_above_hull_meV_per_atom": 0, "magnetic_order": "ferromagnetic", "kind_of_order_is_decided_in_this_method": false}, "notes_on_the_results": {"notes": ["With 2% less and more volume (steps of 0.02 in ln V), and the shape and atoms relaxed, in the same magnetic order, the pressure changes by +1.93 and −1.77 GPa, which is a bulk modulus of 92.7 GPa. Each 1% of volume changes a by 0.33% and c by 0.35%.", "The integral of the spin density's size, which is 0.08 μB per atom, changes by −1.99% when squeezed and by +2.17% when stretched, so d ln m/d ln V is 1.04. The net moment changes by −0.012 and +0.013 μB per formula unit.", "The remaining notes are on the crystal's structure and ground state.", "The magnetic order is undecided, since the lowest states are too close to rank with confidence."]}, "run_times": {"this_property": ["r²SCAN relaxation in a fixed cell, 5 runs (8 atoms, 484 k-points, spin-polarised): from 16 s (2 steps) to 22 s (3 steps) on 16 vCPUs (AMD EPYC), summing to 96 s."]}}